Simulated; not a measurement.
{"formula": "CuSbS2", "space_group": "Pnma", "property": "relaxed structure and ground state", "method": {"name": "PBE0", "program": "dft", "in_general": "The crystal is relaxed with density functional theory in a plane-wave PAW code, using PBE0, a hybrid functional with a quarter of exact exchange, with spin. DFT starts from a learned potential's guess (PET-MAD or PET-OMat) where that lies near the starting structure, and from the starting structure too where the guess goes far. A few collinear magnetic orders are tried wherever a moment survives, and the relaxation keeps the starting symmetry unless such an order lowers it. All this is at 0 K, for perfectly ordered crystals, without zero-point energy, spin–orbit coupling, a Hubbard U or long-range dispersion forces. Here r²SCAN relaxes each crystal first and searches its magnetic orders. PBE0 then relaxes it again on a coarser k-mesh, and its energy is corrected to the usual mesh by the change that r²SCAN shows between the two. In HSE06, where we tested it, that leaves an error of about 2 meV per atom in an insulator, and up to 20 in a metal. Where both functionals give a crystal no moments and a gap of over 0.15 eV, and r²SCAN shows that the coarser mesh displaces its structure, that is corrected in the same way.", "caveats": ["Here k is in the reciprocal axes of the conventional cell. PBE0 is meant for wide gaps. In our tests, those that it put under 5 eV were 0.5 eV too wide on average, though ZnO's and AgCl's were a little too narrow."]}, "values": {"volume_Å3_per_atom": 21.06, "density_g_per_cm3": 4.92, "formation_energy_eV_per_atom": -0.322, "band_gap_eV": 2.3, "least_direct_gap_eV": 2.33, "magnetic_order": "none"}, "structure": {"cell": {"a": 6.066, "b": 3.803, "c": 14.611}, "sites": [["Cu", "4c", 0.25, 0.25, 0.172], ["Sb", "4c", 0.2684, 0.25, 0.9338], ["S", "4c", 0.1318, 0.25, 0.3238], ["S", "4c", 0.376, 0.25, 0.5956]], "relaxed_in": "PBE0", "starting_structure": "a measured one from the Crystallography Open Database", "before_relaxation": {"space_group": "Pnma", "cell": {"a": 6.016, "b": 3.797, "c": 14.499}, "sites": [["Cu", "4c", 0.2463, 0.25, 0.1721], ["Sb", "4c", 0.2755, 0.25, 0.9364], ["S", "4c", 0.131, 0.25, 0.3213], ["S", "4c", 0.376, 0.25, 0.596]]}}, "measured": ["Measured at an unlisted temperature: a = 6.016 Å, b = 3.797 Å and c = 14.499 Å (Razmara et al., Mineralogical Magazine, 1997; COD 9009503). The relaxed volume is 1.8% larger. In the measured cell, the relaxed fractional coordinates put every atom within 0.06 Å of its measured place."], "notes_on_the_results": {"notes": ["Relaxed CuSbS₂: space group Pnma, 16 atoms in the primitive cell, 21.06 Å³ per atom, 4.92 g/cm³", "Neighbours: Cu has 4 S (1 at 2.32 and 3 at 2.33 Å) [CuS₄ tetrahedron]. Sb has 5 S (1 at 2.42, 2 at 2.56 and 2 at 3.16 Å) [SbS₃ trigonal pyramid; 1 more S at 3.71 Å]. S1 has 2 Cu at 2.32 and 2.33 Å and 2 Sb at 2.56 Å. S2 has 2 Cu at 2.33 Å and 3 Sb (1 at 2.42 and 2 at 3.16 Å). The shortest Cu–Sb distance is 3.48 Å, Cu–Cu 3.79 Å and Sb–Sb 3.80 Å.", "The strongest bonds, judged by their lengths, form layers, and the shortest contact between those is Sb–S at 3.16 Å. The longer bonds between the layers would make it count as three-dimensional if all were about 0.1 Å shorter, so calling it layered says little about how firmly the layers hold.", "Formation energy: −0.322 eV per atom, from fcc Cu (space group Fm-3m), rhombohedral Sb (space group R-3m) and orthorhombic S₈ (space group Fddd).", "Magnetism: no moments. No lower state with moments came from a search in r²SCAN, or from a start with high spins in PBE0.", "r²SCAN had relaxed the crystal to 20.99 Å³ per atom.", "Band gap (PBE0): 2.30 eV, indirect, from the zone-boundary point k = (0, 0, 0.5) to a point near k = (0.19, 0, 0). At their nearest, the two edges' k-points lie 0.29 Å⁻¹ apart. The least direct gap is 2.33 eV, at a point near k = (0.15, 0, 0). On this structure r²SCAN's gap is 0.97 eV, from Γ to a point near k = (0.19, 0, 0), and its least direct gap is 1.01 eV. Here k is in the reciprocal axes of the conventional cell. PBE0 is meant for wide gaps. In our tests, those that it put under 5 eV were 0.5 eV too wide on average, though ZnO's and AgCl's were a little too narrow."]}, "run_times": {"this_calculation": ["r²SCAN single point, 4 runs (16 atoms): from 7 s (24 k-points) to 31 s (24 k-points, spin-polarised) on 4 vCPUs (AMD EPYC), summing to 72 s.", "r²SCAN relaxation, 2 runs (16 atoms): 21 s (112 k-points, 2 steps) and 49 s (56 k-points, 13 steps) on 16 vCPUs.", "PBE0 single point, 5 runs (16 atoms): from 92 s (24 k-points) to 2.8 min (64 k-points) on 16 vCPUs, summing to 12 min.", "PBEsol+U single point (16 atoms, 8 k-points, spin-polarised): 15 s on 4 vCPUs (Intel Xeon).", "PBE0 relaxation (16 atoms, 24 k-points, 10 steps): 12 min on 16 vCPUs (AMD EPYC).", "r²SCAN single point with band energies (16 atoms, 80 k-points, bands at 103 k-points): 25 s on 16 vCPUs (Intel Xeon).", "r²SCAN single point with band energies (16 atoms, 80 k-points, bands at 18 k-points): 16 s on 4 vCPUs (AMD EPYC).", "PBE0 single point with band energies (16 atoms, 64 k-points, bands at 3 k-points): 4.6 min on 16 vCPUs (AMD EPYC).", "Together these used 8.2 vCPU-hours."]}}